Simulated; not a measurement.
{"formula": "ScPd8In2", "space_group": "C2/m", "property": "electric field gradients and quadrupole couplings", "method": {"name": "r²SCAN", "program": "our DFT code", "known_error": "In our tests on 74 crystals, 83 quadrupole couplings of various elements lay typically 10% from the measured ones, and within 25% four times in five, though small ones can be far off."}, "notes": ["The gradients are for atoms at rest. Vzz is the tensor's principal value of largest size. A coupling is the size of eQVzz/h, for the isotope's tabulated quadrupole moment Q (Stone, IAEA, INDC(NDS)-0833, 2021). A site's number counts its element's sites in the structure's order.", "Spin–orbit coupling is left out, which can move the gradients at and beside In. In our tests it moved some heavy elements' by next to nothing, and Bi's in Bi₂Se₃ by over half."], "caution": "Some of these results are doubtful; see the notes after them.", "structure": {"cell": {"a": 14.195, "b": 4.112, "c": 6.376, "beta": 107.66}, "sites": [["Sc", "2a", 0, 0, 0], ["Pd", "4i", 0.0935, 0, 0.4541], ["Pd", "4i", 0.1769, 0, 0.9129], ["Pd", "4i", 0.3612, 0, 0.8148], ["Pd", "4i", 0.4606, 0, 0.2746], ["In", "4i", 0.2796, 0, 0.344]], "relaxed_in": "r²SCAN", "starting_structure": "a calculated one from the Alexandria database"}, "values": {"sites": {"Sc": {"Vzz_1e21_V_per_m2": -0.18, "asymmetry": 0.6, "isotope": "45Sc", "quadrupole_coupling_size_MHz": 0.938, "highest_NQR_line_MHz": 0.193}, "Pd1": {"Vzz_1e21_V_per_m2": 3.26, "asymmetry": 0.57, "isotope": "105Pd", "quadrupole_coupling_size_MHz": 52.0, "highest_NQR_line_MHz": 14.8}, "Pd2": {"Vzz_1e21_V_per_m2": 4.31, "asymmetry": 0.26, "isotope": "105Pd", "quadrupole_coupling_size_MHz": 68.7, "highest_NQR_line_MHz": 20.3}, "Pd3": {"Vzz_1e21_V_per_m2": -6.44, "asymmetry": 0.56, "isotope": "105Pd", "quadrupole_coupling_size_MHz": 103, "highest_NQR_line_MHz": 29.2}, "Pd4": {"Vzz_1e21_V_per_m2": -3.59, "asymmetry": 0.99, "isotope": "105Pd", "quadrupole_coupling_size_MHz": 57.2, "highest_NQR_line_MHz": 15.2}, "In": {"Vzz_1e21_V_per_m2": -4.54, "asymmetry": 0.27, "Vzz_axis": "at 30° to its shortest bond (to Pd)", "isotope": "115In", "quadrupole_coupling_size_MHz": 84.7, "highest_NQR_line_MHz": 14.0}}}, "ground_state": {"method": "r²SCAN", "program": "our DFT code", "energy_above_hull_meV_per_atom": 61, "magnetic_order": "none"}, "notes_on_the_results": {"notes": ["By Löwdin's projections, In's p orbital along the axis of Vzz holds 0.77 electrons, and the two across it 0.69 each on average. These counts move charge from anions to cations, so they compare only between sites with like neighbours, and to about 0.03 electron. In our tests an imbalance of under 0.2 electron followed the gradient poorly.", "The gradient at Pd1, Pd2, Pd3 and Pd4 is what is left of large parts that cancel. In our repeats of gradients over 0.3 × 10²¹ V/m² that passed our other checks, our DFT code's and VASP's sizes differed by over a quarter at 3 of 36 sites of Pd and 12 of 55 of Pt.", "At Sc, Pd1, Pd2, Pd3 and Pd4, a coarser mesh of k-points may change the gradient by up to a quarter, or by 0.04 × 10²¹ V/m² where it is small.", "Where the asymmetry is near 1, Vzz's sign and axis say little."]}, "run_times": {"this_property": ["Our DFT code, r²SCAN single point with electric field gradients, 2 runs (11 atoms): 12 s (540 k-points) and 26 s (1,152 k-points) on 16 vCPUs.", "Our DFT code, r²SCAN single point (11 atoms, 540 k-points): 17 s on 16 vCPUs (AMD EPYC).", "Together these used 15 vCPU-minutes."]}}